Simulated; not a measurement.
{"formula": "KCuPaTe3", "space_group": "Cmcm", "property": "effective masses", "method": {"name": "r²SCAN+rVV10 without spin–orbit coupling or phonons, as the bare bands' conductivity masses, averaged over each edge's carriers at 300 K", "program": "The DFT code and BoltzTraP2 26.3.1"}, "notes": ["A carrier's mass is the harmonic mean over directions.", "The distance to the next band is the least at one k-point, among the states within 0.1 eV of the edge.", "The masses are averaged over magnetic domains.", "The moments are held in their order, which a real crystal may have lost at 300 K. Another order, even of nearly the same energy, can halve or double a heavy mass.", "Values are capped at 50 mₑ. A heavier mass is only rough, and the interpolation's noise can make it far too light.", "In reality an actinide's 5f bands are much changed by spin–orbit coupling and by correlation, which are left out, so the figures for any edge that is made of them are only a rough guide.", "The remaining notes are on the crystal's structure and ground state.", "Few compounds of Pa have been made, so a missing competing phase is likelier than usual.", "A partly filled 5f shell has several states in r²SCAN, and a calculation can end in one that is up to 0.1 eV per atom above the lowest, with another gap and another ranking of the magnetic orders.", "With moments on an open 5f shell, the gap in r²SCAN+rVV10 was typically one to two thirds of HSE06's in our tests, both without spin–orbit coupling, which may narrow them.", "With spin–orbit coupling a gap in r²SCAN+rVV10 is usually too narrow, so it needn't be nearer the real one than the gap without.", "r²SCAN+rVV10 can choose the wrong magnetic order, or give one to a crystal that really has none."], "caution": "Some of these results are doubtful; see the notes after them.", "structure": {"cell": {"a": 4.368, "b": 15.289, "c": 11.462}, "sites": [["K", "4c", 0, 0.2518, 0.25], ["Cu", "4c", 0, 0.5314, 0.25], ["Pa", "4a", 0, 0, 0], ["Te", "4c", 0, 0.9302, 0.25], ["Te", "8f", 0, 0.3664, 0.566]], "relaxed_in": "r²SCAN+rVV10", "starting_structure": "a calculated one from the Alexandria database"}, "values": {"electron_mass_mₑ": 5.9, "electron_masses_by_direction_mₑ": {"along a": 4.3, "along b": 5.9, "along c": 9.4}, "electron_density_of_states_mass_mₑ": 7.9, "effective_density_of_conduction_states_at_300_K_per_cm3": 5.6e+20, "distance_to_the_next_conduction_band_of_its_spin_eV": 0.0, "hole_mass_mₑ": "over 50", "hole_masses_by_direction_mₑ": {"along a": 47, "along c": "over 50", "along b": "over 50"}, "hole_density_of_states_mass_mₑ": 23, "effective_density_of_valence_states_at_300_K_per_cm3": 2.8e+21, "distance_to_the_next_valence_band_of_its_spin_eV": 0.0}, "ground_state": {"method": "r²SCAN+rVV10", "program": "dft", "energy_above_hull_meV_per_atom": 0, "magnetic_order": "antiferromagnetic"}, "notes_on_the_results": {"notes": ["Holes: 47.3 mₑ along a, 160 along c and 510 along b, with a harmonic mean of 100. Their density-of-states mass, with all bands and valleys, is 23.3 mₑ. At the edge's own wavevector, the next band of its spin lies 0.01 eV lower. Among the states within 0.1 eV of the edge, that vertical distance falls to zero.", "The gap of these bands, 0.73 eV, is well under HSE06's, 1.76, so their edges may be other states than the real ones, or have other shapes.", "The magnetic cell is twice as large as the crystal's primitive cell. That folds the bands, so the next band can be the same one, brought from another wavevector.", "The remaining notes are on the crystal's structure and ground state.", "The ground state's moments on protactinium are the spins alone, without the orbital moments that spin–orbit coupling brings. The real moments on protactinium, and their order, may be quite different, or they may vanish.", "The ground state's band edges weren't searched for again with spin–orbit coupling, so its gap with that may be too wide."], "on_the_method": {"known_error": "We have no test on magnets or on bands as narrow as its electrons' and holes', whose masses depend strongly on the functional, and whose real carriers often hop as small polarons."}}, "run_times": {"this_property": ["r²SCAN+rVV10 single point with band energies, 7 runs (24 atoms, 60 k-points, spin-polarised): from 86 s (bands at 1 k-point) to 7.8 min (bands at 320 k-points) on 16 vCPUs, summing to 29 min.", "BoltzTraP2, band interpolation and Boltzmann transport (24 atoms, 20 bands, 450 irreducible k-points): 12 s on 4 vCPUs (Intel Xeon).", "Together these used 7.9 vCPU-hours."]}}